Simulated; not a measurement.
{"formula": "CaMgPd2Al2", "space_group": "P-3m1", "property": "electric field gradients and quadrupole couplings", "method": {"name": "r²SCAN", "program": "our DFT code", "known_error": "In our tests on 74 crystals, 83 quadrupole couplings of various elements lay typically 10% from the measured ones, and within 25% four times in five, though small ones can be far off."}, "notes": ["The gradients are for atoms at rest. Vzz is the tensor's principal value of largest size. A coupling is the size of eQVzz/h, for the isotope's tabulated quadrupole moment Q (Stone, IAEA, INDC(NDS)-0833, 2021).", "The gradient at Pd is what is left of large parts that cancel. In our repeats of gradients over 0.3 × 10²¹ V/m² that passed our other checks, our DFT code's and VASP's sizes differed by over a quarter at 3 of 36 sites of Pd and 12 of 55 of Pt."], "caution": "Some of these results are doubtful; see the notes after them.", "values": {"sites": {"Ca": {"Vzz_1e21_V_per_m2": -1.59, "asymmetry": 0.0, "isotope": "43Ca", "quadrupole_coupling_size_MHz": 1.57, "highest_NQR_line_MHz": 0.336}, "Mg": {"Vzz_1e21_V_per_m2": 0.9, "asymmetry": 0.0, "isotope": "25Mg", "quadrupole_coupling_size_MHz": 4.32, "highest_NQR_line_MHz": 1.3}, "Pd": {"Vzz_1e21_V_per_m2": 3.13, "asymmetry": 0.0, "isotope": "105Pd", "quadrupole_coupling_size_MHz": 49.9, "highest_NQR_line_MHz": 15.0}, "Al": {"Vzz_1e21_V_per_m2": 2.11, "asymmetry": 0.0, "Vzz_axis": "along c (towards a neighbouring Pd)", "isotope": "27Al", "quadrupole_coupling_size_MHz": 7.48, "highest_NQR_line_MHz": 2.24}}}, "structure": {"cell": {"a": 4.392, "c": 6.982}, "sites": [["Ca", "1a", 0, 0, 0], ["Mg", "1b", 0, 0, 0.5], ["Pd", "2d", "1/3", "2/3", 0.3162], ["Al", "2d", "1/3", "2/3", 0.6929]], "relaxed_in": "r²SCAN", "starting_structure": "a calculated one from the Alexandria database"}, "ground_state": {"method": "r²SCAN", "program": "our DFT code", "energy_above_hull_meV_per_atom": 62, "magnetic_order": "none"}, "notes_on_the_results": {"notes": ["By Löwdin's projections, Al's p orbital along the axis of Vzz holds 0.79 electrons, and the two across it 0.89 each on average. These counts move charge from anions to cations, so they compare only between sites with like neighbours, and to about 0.03 electron. In our tests an imbalance of under 0.2 electron followed the gradient poorly.", "At Ca, Mg and Pd, a coarser mesh of k-points may change the gradient by up to a quarter, or by 0.04 × 10²¹ V/m² where it is small."]}, "run_times": {"this_property": ["Our DFT code, r²SCAN single point with electric field gradients (6 atoms, 3,600 k-points): 11 s on 16 vCPUs (AMD EPYC).", "Our DFT code, r²SCAN single point with electric field gradients (6 atoms, 2,025 k-points): 14 s on 4 vCPUs (AMD EPYC).", "Our DFT code, r²SCAN single point (6 atoms, 847 k-points): 11 s on 4 vCPUs (AMD EPYC).", "Together these used 4.6 vCPU-minutes."]}}